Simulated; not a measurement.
{"material": "amorphous Hf₀.₆Ta₀.₄O₁.₃₄N₀.₅₇ on Si", "family": "amorphous insulators on silicon, germanium and other cubic channels", "design": {"channel": "Si", "host": "Hf", "guest": "Ta", "share": 0.4, "nitrogen": 0.3}, "what": "band alignment of amorphous Hf₀.₆Ta₀.₄O₁.₃₄N₀.₅₇ and Si(001), as the mean of 10 stacks", "method": "A stack is periodic, with two abrupt interfaces on Si(001), and has no native oxide, interlayer, hydrogen or fixed charge. The insulator has just enough extra anions to take the electrons of the faces' cut bonds. The insulator was melted and quenched between the faces by the learned potential PET-MAD, with every mass set to 25 u, under restraints that keep the channel whole, its back bonds free of anions, the anions apart and the film unpolarised. Then r²SCAN relaxed it for up to about eight steps at one k-point, with the channel's inner planes held, and lined up the two sides by the potentials at their atoms. The insulator's edges are medians over 6 cells of the glass alone, which PET-MAD quenched and r²SCAN relaxed. They are from PBE0 with 1/ε∞ of exact exchange, in one snapshot of PET-MAD's zero-point and 300 K vibrations. The channel's edges are HSE06's at r²SCAN's lattice, with the valence edge raised as spin–orbit coupling raises r²SCAN's. The code is our DFT code, but for the channel's lattice and spin–orbit shift and the glass's ε∞, which are VASP's. The optical permittivity is from r²SCAN in VASP.", "check_against_measurements": {"summary": "This method failed its check, against internal photoemission from one group on 12 channels and photoemission from seven groups on silicon. Between channels, a change in the insulator's conduction edge over the channel's valence edge was 0.68 eV off (root mean square), where 0.5 was allowed and predicting no change gives 0.70. A change of insulator was 0.69 eV off for electrons, against 0.64, and 0.87 for holes, against 0.92. Without silica, both were about twice as far off as predicting no change. Against internal photoemission, the conduction edges of insulators other than silica lay 0.5 eV too low on silicon, on average, and 0.5 eV too high on germanium. Barriers for holes were 0.7 eV too high on average, and Al₂O₃'s and HfO₂'s on silicon 0.9 to 2.3 eV too high. Nine of the alloy channels weren't compared, SiGe among them. The channel's gap, which the barrier for electrons subtracts, is unchecked, as are the density, the permittivity and the bonds.", "properties": {}}, "caveats": ["The potential feels no long-range field, and it sets where the ions near the interface end up, and so the interface's dipole. Melting eight pairs again in r²SCAN moved their mean barriers by up to 0.7 eV, and the standard errors leave that out.", "A stack has a gap if r²SCAN gives it over 0.3 eV at its one k-point. The others are averaged in, and the mean is unsound if they are the majority.", "By our own rule, a cell is partly crystallised if its cations' strongest Bragg peak is over half a perfect crystal's. Glassy ones have 0.15 to 0.4 of it, and some lie between.", "The hybrid's gaps of these glasses can miss those of real films by about 2 eV either way. Silica's is 9.9 eV against a measured 8.9 (Afanas'ev and Stesmans, 2000)."], "against_photoemission": "This very pair wasn't compared. In the check's HfO₂ on Si, the insulator's conduction edge over the channel's valence edge is 0.65 eV below the median of 3 series of measurements (whose values span 0.1 eV), and the barrier for holes is 1.12 eV above the median of 6 series of measurements (whose values span 0.6 eV). In the check's Hf₀.₇Si₀.₃O₂ on Si, the insulator's conduction edge over the channel's valence edge is 0.37 eV below the median of 2 series of measurements (whose values span 0.5 eV), and the barrier for holes is 1.20 eV above the median of 2 series of measurements (whose values span 0.6 eV). In the check's Hf₀.₉Si₀.₁O₂ on Si, the insulator's conduction edge over the channel's valence edge is 0.25 eV below one group's measured value, and the barrier for holes is 0.63 eV above one group's measured value. Nitrogen moves the valence edge, and this design may miss by another amount.", "percent_of_stacks_with_a_gap": 100.0, "channel_gap_ev": 1.117, "values": {"electron_barrier_ev": 0.429, "hole_barrier_ev": 2.562, "insulator_gap_ev": 4.108, "density_g_cm3": 8.819, "optical_permittivity": 5.128}, "standard_errors_of_sampling": {"electron_barrier_ev": 0.099, "hole_barrier_ev": 0.131, "insulator_gap_ev": 0.097, "density_g_cm3": 0.082, "optical_permittivity": 0.055}, "standard_deviation_between_stacks_ev": 0.307, "with_the_glass_edges_from": {"r2scan": {"electron_barrier_ev": -0.006, "hole_barrier_ev": 1.902}, "hse06": {"electron_barrier_ev": 0.345, "hole_barrier_ev": 2.391}, "dielectric_dependent_pbe0_at_rest": {"electron_barrier_ev": 0.55, "hole_barrier_ev": 2.504}}, "partly_crystallised_but_counted_with_the_rest": {"stacks": "0 of 10", "cells_of_the_glass": "0 of 6"}, "definitions": "The barrier for holes is the channel's valence edge less the insulator's, and that for electrons is the insulator's conduction edge less the channel's. By our own rule, the glass's valence edge passes over one filled level for every 20 anions, which in oxides usually puts it 0.2 to 0.7 eV under the highest, and with nitrogen can put it further. Its conduction edge passes over up to as many empty levels that are spread over fewer than ten atoms.", "run_times": ["r²SCAN and HSE06 on the channel's crystal in our DFT code (8 atoms): 26 s on 16 vCPUs (Intel Xeon).", "melt, quench and vibrations of the glass with PET-MAD, 6 runs (102 atoms): 3,361 to 5,894 s each on 4 vCPUs (AMD EPYC).", "r²SCAN relaxation of the glass in our DFT code, 6 runs (102 atoms): 476 to 1,378 s each on 16 vCPUs (Intel Xeon).", "levels of the glass in our DFT code, once with HSE06 and twice with dielectric-dependent PBE0, 6 runs (102 atoms): 443 to 1,097 s each on 16 vCPUs (AMD EPYC, Intel Xeon).", "melt and quench of the insulator on the channel with PET-MAD, 10 runs (218 atoms): 842 to 1,650 s each on 16 vCPUs (AMD EPYC, Intel Xeon).", "r²SCAN relaxation of the stack in our DFT code, 10 runs (218 atoms): 162 to 438 s each on 16 vCPUs (AMD EPYC, Intel Xeon)."]}